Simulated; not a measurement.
{"formula": "PbBi2Te4", "space_group": "R-3m", "property": "Seebeck coefficient against doping and temperature", "of": {"carriers": "electrons"}, "method": {"name": "Boltzmann equation at a constant relaxation time, on r²SCAN's bands with spin–orbit coupling and without rVV10", "program": "The DFT code and BoltzTraP2 26.3.1", "known_error": "In our tests on six undoped semimetals at 300 K, it had the wrong sign in four, and missed the measured coefficients by 9 to 177 μV/K. In later tests with the DFT code on ScAs and WSi₂, whose bands overlap by over 1 eV, it had the right signs, and missed their small coefficients by up to 7 μV/K. In our tests on 18 doped crystals with gaps under 1 eV in r²SCAN, it missed 76 measured coefficients by 24 μV/K in the median, and nine in ten by under 100. Our checks add no k-points between the lines that a note describes, so a value can occasionally be off by several times what they show, above all where many bands cross near an edge, as in a supercell."}, "notes": ["Each mass is that of one parabolic band with as many electrons and the same conductivity or Seebeck coefficient. Those are of the electrons alone, and count the undoped crystal's own among them.", "While one sign of carrier conducts, the coefficient depends on how the relaxation time changes with energy, and not on its length. The second set of values has scattering in proportion to the density of states, which in doped crystals missed measurements by more, nearly always falling short, and sometimes had the wrong sign.", "Doping only moves the Fermi level in the static crystal's bands, which is crude at 10²¹ per cm³. Phonon drag and polarons are left out, and whether the crystal can be so doped or so heated isn't calculated.", "The remaining notes are on the crystal's structure and ground state.", "The ground state's two gaps alone don't show whether spin–orbit coupling has inverted the bands.", "Without spin–orbit coupling, the gap in r²SCAN+rVV10 of a compound of Pb, Bi or Po can be far wider than the real one, as it is in PbTe and Bi₂Te₃.", "With spin–orbit coupling a gap in r²SCAN+rVV10 is usually too narrow, unless the bands are inverted, so it needn't be nearer the real one than the gap without."], "caution": "Some of these results are doubtful; see the notes after them.", "structure": {"cell": {"a": 4.445, "c": 42.489}, "sites": [["Pb", "3a", 0, 0, 0], ["Bi", "6c", 0, 0, 0.4267], ["Te", "6c", 0, 0, 0.1329], ["Te", "6c", 0, 0, 0.2876]], "relaxed_in": "r²SCAN+rVV10", "starting_structure": "a calculated one from the Materials Project"}, "values": {"net_doping_per_cm3": [1e+18, 1e+19, 1e+20, 1e+21], "seebeck_coefficient_microvolt_per_K": {"300 K": [-76, -149, -39, null], "600 K": [42, -30, -90, null], "900 K": [44, 19, -113, null]}, "seebeck_coefficient_with_scattering_by_density_of_states_microvolt_per_K": {"300 K": [-159, -107, -6, null], "600 K": [-94, -101, -30, null], "900 K": [-73, -74, -51, null]}, "seebeck_coefficient_by_axis_microvolt_per_K": {"a": {"300 K": [-98, -150, -38, null], "600 K": [17, -49, -87, null], "900 K": [20, -4, -111, null]}, "c": {"300 K": [261, -92, -65, null], "600 K": [288, 230, -158, null], "900 K": [234, 209, -141, null]}}, "conductivity_over_relaxation_time_1e18_per_ohm_m_s": {"300 K": [0.45, 1.5, 8.7, null], "600 K": [2.5, 2.7, 8.3, null], "900 K": [5.7, 5.7, 8.7, null]}, "conductivity_over_relaxation_time_by_axis_1e18_per_ohm_m_s": {"a": {"300 K": [0.64, 2.2, 13, null], "600 K": [3.5, 3.8, 12, null], "900 K": [7.6, 7.6, 12, null]}, "c": {"300 K": [0.084, 0.11, 0.94, null], "600 K": [0.71, 0.55, 1.1, null], "900 K": [2.0, 1.8, 1.8, null]}}, "undoped_seebeck_coefficient_microvolt_per_K": {"300 K": 11, "600 K": 51, "900 K": 47}, "undoped_seebeck_coefficient_with_scattering_by_density_of_states_microvolt_per_K": {"300 K": -135, "600 K": -92, "900 K": -72}, "undoped_seebeck_coefficient_by_axis_microvolt_per_K": {"a": {"300 K": -17, "600 K": 26, "900 K": 22}, "c": {"300 K": 321, "600 K": 292, "900 K": 237}}, "undoped_conductivity_over_relaxation_time_1e18_per_ohm_m_s": {"300 K": 0.41, "600 K": 2.5, "900 K": 5.7}, "undoped_conductivity_over_relaxation_time_by_axis_1e18_per_ohm_m_s": {"a": {"300 K": 0.57, "600 K": 3.4, "900 K": 7.6}, "c": {"300 K": 0.1, "600 K": 0.73, "900 K": 2.0}}, "undoped_carriers_of_each_sign_per_cm3": {"300 K": 1.5e+18, "600 K": 1.2e+19, "900 K": 3.4e+19}, "fermi_level_above_the_conduction_band_bottom_eV": {"300 K": [-0.02, 0.03, 0.19, null], "600 K": [0.0, 0.02, 0.18, null], "900 K": [0.03, 0.04, 0.15, null]}, "conductivity_mass_in_electron_masses": {"300 K": [0.17, 0.19, 0.32, null], "600 K": [0.24, 0.25, 0.34, null], "900 K": [0.31, 0.32, 0.37, null]}, "seebeck_mass_in_electron_masses": {"300 K": [0.31, 0.31, 0.28, null], "600 K": [0.31, 0.31, 0.36, null], "900 K": [0.39, 0.39, 0.47, null]}, "highest_power_factor_over_relaxation_time_1e10_W_per_m_K2_s": {"300 K": 11, "600 K": 33, "900 K": 55}, "doping_at_that_power_factor_per_cm3": {"300 K": 7e+20, "600 K": 8e+20, "900 K": 9e+20}, "seebeck_coefficient_at_that_power_factor_microvolt_per_K": {"300 K": -49, "600 K": -79, "900 K": -100}, "with_a_coefficient_of_at_least_100_microvolt_per_K": {"highest_power_factor_over_relaxation_time_1e10_W_per_m_K2_s": {"300 K": 3.5, "600 K": 6.2}, "doping_at_that_power_factor_per_cm3": {"300 K": 1e+19, "600 K": 7e+19}, "seebeck_coefficient_at_that_power_factor_microvolt_per_K": {"300 K": -135, "600 K": -100}}, "gap_of_these_bands_eV": 0.09}, "ground_state": {"method": "r²SCAN+rVV10", "program": "dft", "energy_above_hull_meV_per_atom": 0, "magnetic_order": "none"}, "notes_on_the_results": {"notes": ["The undoped crystal's own electrons and holes change the coefficient by 10 μV/K or more up to 10¹⁸ per cm³ at 300 K, up to 10¹⁹ at 600 K and up to 10²⁰ at 900 K, and the second set's often at heavier doping and lower temperature too. Those values, of which some even have their sign reversed, hang on the gap, and on giving electrons and holes the same relaxation time. r²SCAN usually makes a gap too narrow. HSE06 gives these bands a gap of 0.11 eV.", "The bands have a gap of 0.09 eV, against a gap of 0.81 eV without spin–orbit coupling. A narrow gap or an overlap can change much with the method, and these results with it.", "The sums count the calculated bands' states within 1.2 eV of the band edges, with BoltzTraP2's limit on the Fermi function's argument (fd._FD_XMAX) set to 60. For the second set, our script finds the mean squared velocity at each energy in bins of 0.005 meV, on up to eight randomly shifted k-meshes.", "BoltzTraP2 interpolated the bands from 2,597 k-points that symmetry leaves distinct, and misses further points near the edges by about 1 meV. The crystal's lattice planes lie up to 14.2 Å apart, so each k-point near a band edge was put on a line of 16 across the zone, at right angles to those planes. As a check, the sums were repeated with lines of half as many, and with a Fourier series that is smoother from one line to the next, and on a coarser mesh of the interpolated bands, each time with other random shifts. That changes the given tables of Seebeck coefficients and conductivities by 2% or less, with a coefficient's size taken as at least 86 μV/K and at most 500.", "The undoped values hang on the gap, and the coefficient above all on the assumption that electrons and holes have the same relaxation time. At 300, 600 and 900 K the two sets disagree even in its sign, so the bands alone don't settle it.", "A null Seebeck coefficient at one doping is where the Fermi level would lie over 0.5 eV beyond the gap, which wasn't calculated.", "The values without an axis are for grains of all orientations side by side. It can conduct under 5% as well along c as it does at best, so the coefficient there is of little use, and a few carriers of the other sign can set it.", "The highest power factor is sought among the dopings of 10¹⁷ to 10²¹ per cm³ that give the coefficient the carriers' own sign, and leave the Fermi level within 0.5 eV of the gap. At 300, 600 and 900 K it is still rising at one of those limits. At 300 and 600 K its coefficient is under 100 μV/K in size, so the carriers' own conduction of heat would leave a poor thermoelectric.", "The remaining notes are on the crystal's structure and ground state.", "Learned potentials relaxed some other structures of this formula and put them higher, and DFT didn't calculate them, so one may still be lower."]}, "run_times": {"this_property": ["r²SCAN single point, 2 runs (7 atoms): 3 s (49 k-points) and 7 s (169 k-points) on 4 vCPUs.", "r²SCAN single point with band energies, 4 runs (7 atoms, 49 k-points): from 5 s to 10 s (both of those: bands at 12 k-points) on 4 vCPUs, summing to 29 s.", "r²SCAN+SOC single point with band energies, 4 runs (7 atoms, 49 k-points): from 9 s (bands at 21 k-points) to 36 s (bands at 189 k-points) on 16 vCPUs (AMD EPYC), summing to 87 s.", "r²SCAN+SOC single point with band energies, 9 runs (7 atoms, 49 k-points): from 41 s to 2.3 min (both of those: bands at 248 k-points) on 16 vCPUs (Intel Xeon), summing to 15 min.", "BoltzTraP2, band interpolation and Boltzmann transport, 4 runs (7 atoms, 8 bands): from 32 s (1,305 irreducible k-points) to 91 s (2,597 irreducible k-points) on 4 vCPUs (AMD EPYC), summing to 4.3 min.", "Together these used 4.7 vCPU-hours."]}}